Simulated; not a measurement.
{"formula": "SrCa2O3", "space_group": "P-3m1", "property": "phonon spectrum", "method": {"name": "harmonic phonons by finite displacements in r²SCAN", "program": "The DFT code for the forces and phonopy 4.13 for the interpolation, with our own scripts for the force constants and sums", "known_error": "In our tests of r²SCAN on insulators without moments, the highest optical frequency at Γ, without any longitudinal shift, was typically 1.3% from the measured one (91 crystals) and the entropy at 298 K 1.2% (62), with nine in ten within about 6 and 4%, but one soft polar mode was 30% too low."}, "notes": ["The force constants are from frozen waves at 8 distinct wavevectors, on a superlattice that is at least 13 Å across.", "The LO–TO splitting is from Born charges and ε∞ found by perturbation theory with r²SCAN.", "The optical frequencies at Γ are without the shift of the longitudinal modes.", "The sums over the modes are given whether or not the crystal survives to each temperature, and leave out anharmonicity and thermal expansion.", "An instability between the calculated wavevectors could be missed, as could a weak one to a uniform strain.", "The Debye temperature is that of a Debye spectrum with the same mean frequency, and can lie far from the usual one, which rests on the sound waves.", "The dispersion's lines are in the reciprocal axes of the conventional cell, and run from Γ up to the wave that doubles the primitive cell. A point with * is interpolated, which is least sure for the lowest branches, and can make a real mode imaginary. At ζ = 0 the longitudinal modes have their shift for that direction.", "The remaining notes are on the crystal's structure and ground state.", "The gap in r²SCAN is typically 20 to 30% too narrow, by our tests."], "structure": {"cell": {"a": 3.474, "c": 8.536}, "sites": [["Sr", "1a", 0, 0, 0], ["Ca", "2d", "1/3", "2/3", 0.3401], ["O", "1b", 0, 0, 0.5], ["O", "2d", "1/3", "2/3", 0.8198]], "relaxed_in": "r²SCAN", "starting_structure": "a calculated one from the Open Quantum Materials Database"}, "values": {"has_imaginary_modes": false, "highest_frequency_cm-1": 536, "optical_frequencies_at_gamma_cm-1": [120, 120, 151, 151, 225, 255, 255, 271, 287, 287, 289, 289, 290, 484, 503], "highest_longitudinal_frequency_at_gamma_cm-1": 536, "frequencies_at_zone_boundary_cm-1": {"A": [70, 70, 89, 89, 121, 156, 156, 156, 264, 264, 268, 268, 298, 298, 327, 465, 517, 532], "L": [122, 129, 175, 183, 194, 226, 228, 268, 281, 288, 299, 299, 301, 320, 336, 384, 398, 463], "M": [122, 132, 174, 181, 194, 200, 252, 273, 280, 281, 288, 298, 299, 309, 339, 378, 441, 442]}, "dispersion_cm-1": {"(ζ, 0, 0)": {"ζ = 0": [0, 0, 0, 120, 120, 151, 151, 225, 255, 271, 287, 287, 289, 289, 290, 484, 503, 530], "ζ = 1/8*": [56, 58, 94, 127, 142, 158, 167, 229, 260, 272, 285, 285, 291, 292, 295, 471, 483, 525], "ζ = 1/4": [95, 103, 145, 154, 173, 186, 201, 248, 271, 275, 280, 283, 297, 298, 304, 432, 451, 506], "ζ = 3/8*": [116, 127, 166, 176, 188, 197, 246, 262, 279, 284, 289, 292, 299, 300, 322, 391, 432, 475], "ζ = 1/2": [122, 132, 174, 181, 194, 200, 252, 273, 280, 281, 288, 298, 299, 309, 339, 378, 441, 442]}, "(ζ, ζ, 0)": {"ζ = 0": [0, 0, 0, 120, 120, 151, 151, 225, 255, 271, 287, 287, 289, 289, 290, 484, 503, 530], "ζ = 1/6*": [109, 116, 159, 164, 186, 187, 217, 253, 272, 277, 284, 293, 299, 300, 305, 427, 430, 496], "ζ = 1/4": [127, 147, 173, 198, 209, 228, 242, 271, 280, 291, 293, 300, 304, 322, 337, 391, 392, 452], "ζ = 1/3*": [129, 167, 167, 222, 222, 232, 263, 263, 281, 290, 299, 299, 332, 332, 344, 395, 396, 396], "ζ = 1/2": [122, 132, 174, 181, 194, 200, 252, 273, 280, 281, 288, 298, 299, 309, 339, 378, 441, 442]}, "(0, 0, ζ)": {"ζ = 0": [0, 0, 0, 120, 120, 151, 151, 237, 255, 255, 287, 287, 289, 289, 290, 482, 503, 536], "ζ = 1/8*": [21, 21, 35, 117, 117, 152, 152, 226, 255, 255, 283, 283, 292, 292, 298, 479, 506, 535], "ζ = 1/4*": [41, 41, 69, 109, 109, 154, 154, 202, 258, 258, 277, 277, 295, 295, 312, 473, 511, 534], "ζ = 3/8*": [59, 59, 97, 97, 101, 156, 156, 175, 261, 261, 272, 272, 298, 298, 323, 467, 515, 533], "ζ = 1/2": [70, 70, 89, 89, 121, 156, 156, 156, 264, 264, 268, 268, 298, 298, 327, 465, 517, 532]}}, "density_of_states": {"bin_width_cm-1": 40, "percent_of_modes": [0, 1, 5, 10, 13, 9, 14, 27, 6, 4, 5, 5, 3, 0]}, "mean_frequency_cm-1": 267, "mean_frequency_by_element_cm-1": {"Sr": 156, "Ca": 228, "O": 331}, "debye_temperature_of_the_mean_frequency_K": 513, "widest_gap_cm-1": 0, "zero_point_energy_meV_per_atom": 49.7, "vibrational_free_energy_meV_per_atom": {"50 K": 50, "100 K": 48, "200 K": 38, "298 K": 19, "600 K": -79, "1000 K": -266}, "vibrational_entropy_J_per_K_mol_atoms": {"50 K": 0.8, "100 K": 4.7, "200 K": 14.5, "298 K": 22.5, "600 K": 38.5, "1000 K": 51.0}, "isochoric_heat_capacity_J_per_K_mol_atoms": {"50 K": 2.5, "100 K": 9.5, "200 K": 18.3, "298 K": 21.5, "600 K": 24.0, "1000 K": 24.6}, "isochoric_specific_heat_at_298_K_J_per_g_K": 0.597, "mean_on_site_force_constant_N_per_m": {"Sr": 146, "Ca": 136, "O": 109}, "rms_displacement_along_one_axis_at_298_K_Å": {"Sr": 0.071, "Ca": 0.074, "O": 0.08}, "rms_displacement_along_one_axis_at_0_K_Å": {"Sr": 0.037, "Ca": 0.045, "O": 0.059}, "rms_displacement_by_axis_at_298_K_Å": {"Sr": {"c": 0.074, "perpendicular to c": 0.07}, "Ca": {"c": 0.072, "perpendicular to c": 0.074}, "O": {"c": 0.08, "perpendicular to c": 0.08}}}, "ground_state": {"method": "r²SCAN", "program": "dft", "energy_above_hull_meV_per_atom": 25, "magnetic_order": "none"}, "notes_on_the_results": {"notes": ["The zone's boundary is listed only where a wave doubles the cell. The softest mode there has 78% of its kinetic energy on Sr, 11% on O and 10% on Ca, and moves the atoms mostly perpendicular to c. Sr moves furthest.", "The spectrum has no gap wider than 6 cm⁻¹."]}, "run_times": {"this_property": ["r²SCAN single point, 27 runs: from 6 s (6 atoms, 192 k-points) to 21 s (12 atoms, 96 k-points) on 4 vCPUs (AMD EPYC), summing to 7.1 min.", "r²SCAN single point, 23 runs (24 atoms, 48 k-points): 9 to 16 s each on 16 vCPUs (AMD EPYC), summing to 4.7 min.", "r²SCAN DFPT permittivity and Born charges with their ground state (6 atoms, 144 k-points, further k-points of its own for the field's response): 25 s on 4 vCPUs (AMD EPYC 7R13).", "phonopy, phonon spectrum and thermal properties from given force constants (6 atoms): 1 s on 4 vCPUs (AMD EPYC).", "phonopy, phonon density of states from given force constants (6 atoms): 1 s on 4 vCPUs (AMD EPYC).", "phonopy, phonon dispersion from given force constants (6 atoms): 1 s on 4 vCPUs (AMD EPYC).", "Together these used 1.7 vCPU-hours."]}}